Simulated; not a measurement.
{"material": "amorphous Zr₅₃W₃₂Y₁₅", "family": "amorphous metals", "design": {"base": "Zr", "second": "W", "second_percent": 32, "third": "Y", "third_percent": 15, "fourth": null, "fourth_percent": 0}, "nominal_atomic_percent": {"W": 32.0, "Y": 15.0, "Zr": 53.0}, "method": "One cell of this glass, which learned potentials quenched from the melt and DFT then relaxed. One cell's values scatter about the glass's. So fast a quench leaves more disorder than a real glass has, and the composition may really crystallise or unmix. VASP then calculated the cells in r²SCAN at one k-point, without spin. A cell counts as relaxed if no force is over 0.15 eV/Å. For the moduli, our DFT code relaxed the atoms of this cell further, to a tolerance of 0.01 eV/Å, in r²SCAN at one k-point, at VASP's volume and with spin treated as in VASP. Atoms moved by up to 1.03 Å, so the moduli are of a slightly different structure from the other values'. Our DFT code then relaxed the atoms again under each of six strains, at ±1%. A cell gives no moduli if an atom then moves by over 0.15 Å. One k-point is coarse for a metal, so a finer mesh could move the moduli either way. The moduli are Voigt's averages, an upper bound. Neighbours are counted within the mean of their solid-angle shells, and their means are over the atoms. The mean bond length averages each kind of bond's median. The formation energy is from the elements' crystals and molecules, whose runs had their own cutoff and k-meshes, with no correction.", "check_against_measurements": {"summary": "Against measurements on amorphous metals, this method's mean error, and its root-mean-square error in a change, were: density 3% high and 9% (31 cases); Young's modulus 9% low and 17% (58 cases, and 2 with no value). Over amorphous materials of all sorts, they were 1% high and 2% for 50 bond lengths, and 1% high and 13% for 53 coordination numbers. No formation energy or thermal conductivity was compared. Magnetisations were compared almost only for alloys rich in Fe, Co and Ni. The spins start parallel, so a dilute alloy can keep a moment here and really be no ferromagnet, as Co₄₅Y₅₅ did, with 0.12 T. Moduli for which DFT relaxed the atoms under strain, as here, weren't compared with measurements. In those that were, a learned potential proposed how the atoms shift, which relaxes them less fully, and so gives stiffer values. So this record's method is probably further below measured moduli, on average, than that comparison shows.", "properties": {"density": {"bar": "missed, with an error in a change of 9%, against a bar of 5.5% and 80% for predicting no change", "least_change_taken_as_resolved": "10%"}, "Young's modulus": {"bar": "unchecked", "least_change_taken_as_resolved": "22%"}}}, "atoms_in_the_cell": {"W": 32, "Y": 16, "Zr": 54}, "density_g_per_cm3": 8.889, "youngs_modulus_gpa": 56.838, "mean_coordination": 12.157, "mean_bond_length_angstrom": 3.157, "formation_energy_ev_per_atom": 0.268, "bulk_modulus_gpa": 90.419, "shear_modulus_gpa": 20.369, "failures": [], "structure_from_the_learned_potential": {"cubic_cell_side_angstrom": 13.192, "positions_angstrom": {"W": [[0.829, 9.817, 5.631], [8.883, 4.554, 0.546], [4.987, 9.632, 3.636], [9.455, 8.593, 4.38], [2.684, 6.178, 3.314], [12.382, 1.656, 12.153], [7.463, 4.027, 4.918], [2.538, 10.563, 7.786], [11.157, 0.376, 2.801], [1.909, 12.666, 9.177], [6.715, 4.084, 9.307], [7.547, 11.366, 7.18], [0.743, 7.255, 4.712], [5.004, 7.166, 3.024], [7.427, 5.418, 7.159], [11.346, 6.623, 3.853], [12.195, 9.234, 3.729], [1.228, 12.87, 6.518], [9.636, 12.641, 10.857], [4.375, 11.423, 0.392], [9.439, 8.038, 10.786], [9.076, 7.273, 0.019], [9.474, 6.058, 5.717], [10.502, 8.419, 1.85], [3.506, 3.136, 12.054], [2.779, 0.893, 5.03], [13.129, 0.144, 1.008], [4.246, 3.518, 9.486], [11.092, 5.744, 1.363], [12.082, 5.433, 6.123], [5.115, 5.16, 4.907], [7.489, 10.35, 4.853]], "Y": [[6.34, 9.087, 12.075], [3.618, 8.334, 9.767], [9.463, 2.482, 11.108], [12.606, 4.264, 8.877], [6.995, 12.744, 12.489], [7.318, 9.096, 2.01], [7.226, 0.98, 9.053], [2.09, 4.966, 6.365], [9.589, 3.164, 7.278], [6.086, 12.227, 2.681], [4.609, 12.971, 7.376], [11.06, 5.239, 11.626], [8.179, 0.438, 5.329], [6.849, 7.761, 9.14], [8.128, 2.032, 2.216], [12.327, 0.929, 8.903]], "Zr": [[12.922, 2.899, 6.121], [3.032, 3.31, 3.794], [11.493, 2.902, 1.119], [7.522, 10.961, 9.814], [12.348, 10.698, 1.159], [6.413, 6.241, 0.461], [4.749, 5.841, 11.145], [12.804, 11.014, 7.839], [10.57, 10.943, 5.67], [9.474, 10.334, 12.602], [3.182, 5.192, 0.723], [12.344, 12.084, 11.429], [3.908, 8.174, 0.722], [11.32, 0.651, 5.625], [0.285, 1.615, 3.578], [10.599, 10.001, 9.583], [5.474, 1.776, 4.185], [7.996, 5.612, 11.136], [3.402, 11.318, 5.039], [2.119, 5.313, 9.852], [5.425, 3.061, 6.858], [2.148, 13.102, 12.319], [5.318, 9.823, 7.175], [1.387, 2.289, 10.637], [0.274, 4.697, 3.157], [1.631, 2.385, 0.95], [2.354, 2.013, 7.765], [10.23, 0.144, 0.283], [11.83, 8.365, 12.352], [4.161, 11.239, 10.449], [3.494, 8.031, 5.563], [8.431, 6.036, 2.921], [6.318, 3.25, 12.165], [10.519, 3.673, 4.021], [9.867, 6.154, 8.631], [1.302, 7.874, 7.645], [9.752, 12.608, 8.135], [0.968, 9.986, 10.234], [0.097, 11.871, 3.919], [11.664, 8.119, 6.51], [8.838, 8.811, 7.174], [2.676, 12.665, 2.281], [4.38, 0.99, 10.598], [0.315, 7.383, 1.667], [6.745, 7.497, 5.278], [1.558, 7.4, 11.95], [9.709, 11.198, 2.801], [12.45, 7.388, 9.633], [4.7, 5.93, 7.79], [2.014, 10.287, 13.068], [2.132, 9.376, 2.995], [5.621, 4.165, 2.319], [4.645, 1.364, 0.917], [0.501, 4.68, 12.712]]}}, "structure_relaxed_by_dft": {"cubic_cell_side_angstrom": 13.171, "positions_angstrom": {"W": [[0.837, 9.813, 5.65], [8.873, 4.548, 0.454], [5.054, 9.389, 3.975], [9.434, 8.495, 4.372], [2.613, 6.243, 3.386], [12.422, 1.629, 12.099], [7.427, 4.029, 4.879], [2.547, 10.537, 7.735], [11.17, 0.382, 2.821], [1.907, 12.704, 9.042], [6.749, 3.971, 9.269], [7.488, 11.338, 7.162], [0.664, 7.219, 4.758], [5.026, 7.005, 3.073], [7.386, 5.423, 7.206], [11.317, 6.541, 3.839], [12.162, 9.215, 3.735], [1.207, 12.825, 6.481], [9.635, 12.625, 10.789], [4.366, 11.678, 13.144], [9.347, 8.116, 10.812], [9.027, 7.21, 0.05], [9.426, 5.999, 5.735], [10.475, 8.331, 1.842], [3.504, 3.416, 12.122], [2.781, 0.788, 4.899], [13.136, 0.148, 0.957], [4.217, 3.529, 9.565], [11.075, 5.697, 1.379], [11.974, 5.302, 6.008], [5.085, 5.103, 4.961], [7.57, 10.327, 4.823]], "Y": [[6.415, 9.108, 12.015], [3.636, 8.33, 9.774], [9.464, 2.514, 11.141], [12.577, 4.352, 8.852], [7.086, 12.869, 12.503], [7.323, 8.96, 2.068], [7.19, 0.924, 9.12], [2.013, 4.93, 6.341], [9.485, 3.075, 7.306], [6.024, 11.998, 2.589], [4.642, 12.963, 7.301], [11.093, 5.324, 11.603], [8.17, 0.383, 5.217], [6.822, 7.719, 9.055], [8.117, 2.099, 2.21], [12.285, 0.795, 9.019]], "Zr": [[12.884, 2.68, 6.248], [3.014, 3.286, 3.763], [11.586, 2.918, 1.092], [7.487, 10.957, 9.833], [12.341, 10.647, 1.192], [6.317, 6.279, 0.46], [4.727, 5.904, 11.202], [12.689, 10.965, 7.759], [10.542, 10.901, 5.547], [9.448, 10.376, 12.645], [3.115, 5.435, 0.865], [12.273, 11.863, 11.504], [4.114, 8.6, 0.876], [11.318, 0.585, 5.588], [0.289, 1.629, 3.534], [10.507, 10.04, 9.565], [5.489, 1.807, 4.128], [7.975, 5.636, 11.064], [3.425, 11.264, 5.025], [2.111, 5.416, 9.898], [5.558, 3.046, 6.875], [2.012, 13.077, 12.128], [5.327, 9.77, 7.152], [1.394, 2.443, 10.549], [0.241, 4.628, 3.172], [1.688, 2.357, 0.917], [2.506, 2.027, 7.68], [10.264, 0.15, 0.325], [11.793, 8.41, 12.394], [4.164, 11.307, 10.226], [3.45, 7.93, 5.693], [8.398, 5.944, 2.897], [6.326, 3.302, 12.112], [10.515, 3.581, 4.022], [9.861, 6.135, 8.604], [1.206, 7.835, 7.674], [9.712, 12.553, 8.003], [1.054, 10.056, 10.127], [0.235, 11.848, 3.848], [11.613, 8.062, 6.489], [8.853, 8.85, 7.195], [2.686, 12.539, 2.125], [4.354, 1.066, 10.71], [0.281, 7.373, 1.702], [6.773, 7.431, 5.328], [1.569, 7.449, 12.02], [9.603, 11.231, 2.705], [12.413, 7.525, 9.698], [4.655, 5.837, 7.854], [1.961, 10.279, 12.995], [2.128, 9.277, 3.083], [5.533, 4.152, 2.278], [4.67, 1.347, 0.912], [0.546, 4.699, 12.722]]}}, "run_times": ["tight r²SCAN relaxation in our DFT code, 6 runs (96 to 102 atoms): 33 to 257 s each on 16 vCPUs (AMD EPYC, Intel Xeon).", "r²SCAN relaxations in our DFT code at a strain of each sign, 20 runs (96 to 102 atoms): 61 to 545 s each on 16 vCPUs (AMD EPYC, Intel Xeon)."]}